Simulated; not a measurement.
{"fragment": "Rh(CH2CHCH2)(CO)2", "formula": "RhC5H5O2", "covered_by": "I*, 12 in the cell, or 7.6 a nm²", "face": "MnP-type RhSi(011)", "about": "Part of a network of reactions for the thermal atomic layer deposition of RhSi on itself. The slab was cut from the crystal at rev-vdW-DF2's lattice (a = 5.570, b = 3.107, c = 6.393 Å), and is 7.0 Å thick, with its lowest 50% of atoms held and Si outermost. In rev-vdW-DF2 it had the lowest surface energy of 38 endings of 9 low-index faces that aren't polar, each in its smallest cell, at chemical potentials midway between those of the film's equilibria with its two neighbouring solids. In rev-vdW-DF2's tests of this slab with Cl, CO and an adatom, a finer k-mesh than the energies' moved an energy of adsorption by up to 0.02 eV (1.2%), and more held layers by 0.05 eV (3.8%), where the percentages are of those energies' mean size. The film is taken to be this form of the crystal, though it may grow in another, or be amorphous.", "method": "Plane-wave PAW DFT in our DFT code. rev-vdW-DF2 made the structures and vibrations, from starts that learned potentials proposed, and r²SCAN+rVV10, optB88-vdW and RPBE are single points on those structures. optB88-vdW is close kin to rev-vdW-DF2, so their agreement shows little. RPBE has no dispersion, so it binds large fragments too weakly, to the slab and to each other. A star marks what is adsorbed. Energies are electronic, with no zero-point energy unless they say so. PET-MAD ran with D3 dispersion. The slab is Rh48Si48, with its lowest 48 atoms held, in a cell of 1.58 nm² by 27.5 Å, with a dipole correction. Its k-mesh is 2×2 shifted for structures and 2×2 shifted for energies, which are extrapolated from a Gaussian smearing of 0.2 eV. Each energy had a search for lower electronic states. rev-vdW-DF2's also tested for a magnet, and the other methods have spin only where it found one. In a bond or a structure the slab's atoms are marked (s) and the layer's (l), and z is from the slab's highest atom under the layer alone. Atoms count as bonded within 1.22 times the sum of their covalent radii plus 0.1 Å, and hollows of different stacking aren't told apart. Wavenumbers are with the slab held still, so by the reduced mass the stretch of a bond to one of its atoms is too low, by up to about half where that atom is much the lighter. The layer is held still too, so the stretch of a heavy atom's bond to one of its light atoms can be several times too low. The layer's copies are spectators, and whatever the equation names is added to them. Every structure has that same count, which stay whole on the slab but are arranged anew, and its energy is taken against the layer alone, as its own search arranged it, which needn't be the lowest way. What is added can squeeze the spectators into the rest of a small cell, which can cost more than on a wide face at this coverage. Only a metal atom that is added, bare or in a complex, may bond to spectators, and not if one of its ligands is their like. Any other bond to one counts as another species, and so as another step. Whether such a layer would form, or last at a process's temperature, isn't tested here.", "the_layer_alone_in_rev-vdW-DF2": {"copies_by_their_bonds": {"I to 2 Rh and 1 Si": 8, "I to 1 Si": 4}}, "known_errors": ["Against 9 binding energies of H, O and small molecules on Ru, Rh and Ir, derived from measurements, the mean absolute error was 0.33 eV (29% of the mean size) in rev-vdW-DF2, 0.49 (43%) in r²SCAN+rVV10, 0.33 (29%) in optB88-vdW and 0.29 (25%) in RPBE. In rev-vdW-DF2, all of them were too strong. RPBE's error is mostly that of NH₃ and two alkanes, which it binds too weakly or not at all. In rev-vdW-DF2, 7 differences between them of over 0.2 eV (0.61 on average) were 25% off, and 100% had the right sign. So rev-vdW-DF2 missed our pass mark (0.2 eV and 25%, with differences under 50% off and 85% right in sign). Trends between faces are barely tested. No measured case had a halogen, a precursor or a large ligand, or was on Mo or a compound.", "In all 26 whole reactions that were checked against tabulated enthalpies (of metal halides, carbonyls and RuO₄), all four methods put the way from the gaseous precursor to the film too far uphill, by a mean 1.6 to 1.9 eV a molecule (47% to 57% of the mean size). Their spread doesn't show this error, and how it's shared among the steps is unknown.", "That check is of clean faces. Among spectators only two values were checked, water's binding among O on Ru and CO's barrier to burning among O on Rh (with 0.44 of a layer, against the measured 0.5), and the mean absolute error was 0.18 eV (20% of the mean size) in rev-vdW-DF2, 0.33 (37%) in r²SCAN+rVV10, 0.18 (21%) in optB88-vdW and 0.27 (30%) in RPBE. These are too few for a pass.", "A lower arrangement may exist. A fragment that is no step's reactant has seldom had such a start.", "Of 161 random states and tops on covered faces, a search twice as long from another seed found one lower by over 0.1 eV for 29 (18%), by 1.12 eV at most, and only a higher one for 25. It found one for 1 of the 2 that had none.", "In 14 random cases with no spin in the narrower cells, VASP's r²SCAN+rVV10 gave the saddles' heights over their two ends within 0.008 eV of this program's on average (1.0% of their mean size), and 0.04 eV at worst."], "search": "The learned potential PET-MAD relaxed 56 starts, and then 32 changes to the lowest. The starts brought the free molecule down onto the layer or into a hole in it, or took its poses from the clean face, so a lower form may lie behind a barrier. Some were set aside, as two spectators came within bonding distance (17 starts). Another learned potential relaxed the lowest again. DFT relaxed 5 of the proposed structures.", "reaction": "Rh(CH2CHCH2)(CO)2(g) → Rh(CH2CHCH2)(CO)2*", "its_energy_eV": {"covered": {"rev-vdW-DF2": -0.58, "r²SCAN+rVV10": -0.71, "optB88-vdW": -0.76, "RPBE": 0.35, "range": "1.11 eV, 185% of their mean size (0.18 eV without RPBE)", "signs": "differ, but only by RPBE's"}, "clean": {"rev-vdW-DF2": -2.82, "r²SCAN+rVV10": -3.15, "optB88-vdW": -2.73, "RPBE": -1.04}}, "rise_from_the_clean_face_eV": {"rev-vdW-DF2": 2.24, "r²SCAN+rVV10": 2.44, "optB88-vdW": 1.97, "RPBE": 1.39, "range": "1.05 eV, 52% of their mean size (0.47 eV without RPBE)", "signs": "agree"}, "entrance": {"about": "A rough estimate of what it costs to get through the layer. PET-MAD pressed the molecule through the layer onto the slab and lifted it off in several ways, and DFT relaxed only the highest point of the lowest one or two, with the height of its centre held and springs that keep its bonds from stretching far, which can raise it. A point whose layer then moved by over 0.8 Å is passed over, so the easiest way in may be lower. It lay 3.9 Å from the slab. That is no saddle, it includes any rearranging of the layer, and the factor has no entropy. In rev-vdW-DF2 it takes 2.2 eV/Å to hold it there, so it's on a steep slope, and the top lies elsewhere. The layer moved by up to 0.4 Å in that relaxation, so a point further in may lie higher.", "above_the_free_molecule_eV": {"rev-vdW-DF2": 1.38, "r²SCAN+rVV10": 1.2, "optB88-vdW": 1.39, "RPBE": 3.12, "range": "1.92 eV, 108% of their mean size (0.19 eV without RPBE)", "signs": "agree"}, "°C": [200, 300, 400], "log10_Boltzmann_factor": {"rev-vdW-DF2": [-14.7, -12.2, -10.4], "r²SCAN+rVV10": [-12.7, -10.5, -9.0], "optB88-vdW": [-14.8, -12.2, -10.4], "RPBE": [-33.2, -27.4, -23.4], "range": [20.5, 16.9, 14.4], "range_without_RPBE": [2.1, 1.7, 1.4]}}, "in_rev-vdW-DF2": {"bonded": "it lies clear of the slab", "bonded_on_the_clean_face": "Rh to 4 Rh and 2 Si; C to 1 Si; C to 1 Rh (×2)", "bonds_to_the_slab_Å": "none, and the nearest contact is 4.17 Å", "own_bonds_Å": {"Rh1–C2": 2.21, "Rh1–C5": 2.19, "C2–C5": 1.41, "Rh1–C7": 2.2, "C5–C7": 1.41, "Rh1–C10": 1.89, "C10–O11": 1.15, "Rh1–C12": 1.89, "C12–O13": 1.15}, "bader_charge_e": 0.01, "bader_charges_e": {"Rh1": 0.46, "C2": -0.14, "C5": -0.05, "C7": -0.14, "C10": 0.96, "O11": -1.12, "C12": 0.96, "O13": -1.12}, "work_function_eV": {"the_layer_alone": 4.93, "with_it": 4.74}, "wavenumbers_cm-1": "24 27 37 46 60 67 79 91 105 108 332 352 367 402 438 455 464 474 484 527 713 758 876 901 905 983 1009 1203 1212 1376 1449 1489 1975 2024 3019 3025 3058 3123 3126", "to_the_nearest_spectators_Å": ["H9–I(l) 3.05", "H9–I(l) 3.17", "Rh1–I(l) 3.34"], "structure_Å": "Rh1 0.00 0.00 4.80; C2 -1.03 1.95 4.91; H3 -0.98 2.24 3.86; H4 -2.01 2.04 5.38; C5 0.13 1.98 5.71; H6 0.03 1.99 6.80; C7 1.38 1.69 5.13; H8 2.26 1.57 5.76; H9 1.58 1.97 4.09; C10 1.28 -1.39 4.90; O11 2.04 -2.24 5.05; C12 -1.51 -1.13 4.81; O13 -2.40 -1.85 4.94; I(l) 1.40 3.38 1.39; I(l) 3.78 0.29 2.54; I(l) 0.13 -0.04 1.46"}, "notes": ["Rh(CH2CHCH2)(CO)2* is bound differently on the clean face (Rh to 4 Rh and 2 Si; C to 1 Si; C to 1 Rh (×2)), so the two faces' values are of unlike states."], "doubts": ["Some of these results are doubtful; see the notes after them."], "notes_on_the_results": {"doubts": ["In rev-vdW-DF2 1 of 5 starts of Rh(CH2CHCH2)(CO)2* didn't stay as they were. The lowest of those bonded to a spectator, or changed or pushed off one, 1.76 eV above the given state."]}, "run_times": ["a search for a fragment's layers with the learned potential PET-MAD (116 atoms): 2,621 s on 16 vCPUs (AMD EPYC).", "anneals by molecular dynamics, and relaxations with a learned potential, and not DFT (108 atoms): 114 s on one shared H100.", "relaxations with a learned potential, and not DFT, 2 runs (108 to 121 atoms): 2 s each on one shared H100.", "rev-vdW-DF2 relaxation of a slab in our DFT code, 7 runs (108 to 121 atoms): 125 to 815 s each on 16 vCPUs (AMD EPYC, Intel Xeon).", "rev-vdW-DF2 single point on a slab in our DFT code, with a search for lower electronic states, 5 runs (108 to 121 atoms): 70 to 1,383 s each on 16 vCPUs (AMD EPYC, Intel Xeon).", "a search for a fragment's poses with the learned potential PET-MAD (109 atoms): 1,769 s on 16 vCPUs (AMD EPYC).", "a search for a fragment's poses among spectators with the learned potential PET-MAD (121 atoms): 873 s on 16 vCPUs (AMD EPYC).", "r²SCAN+rVV10 single point on a slab in our DFT code, with a search for lower electronic states, 3 runs (108 to 121 atoms): 273 to 592 s each on 16 vCPUs (AMD EPYC, Intel Xeon).", "optB88-vdW single point on a slab in our DFT code, with a search for lower electronic states, 3 runs (108 to 121 atoms): 62 to 100 s each on 16 vCPUs (AMD EPYC, Intel Xeon).", "RPBE single point on a slab in our DFT code, with a search for lower electronic states, 3 runs (108 to 121 atoms): 34 to 64 s each on 16 vCPUs (AMD EPYC, Intel Xeon).", "rev-vdW-DF2 force constants of an adsorbate by finite differences in our DFT code, 3 runs (121 atoms): 715 to 1,037 s each on 16 vCPUs (AMD EPYC, Intel Xeon).", "rev-vdW-DF2 relaxation with a molecule's height held in our DFT code, with the learned potential PET-MAD choosing the steps (121 atoms): 330 s on 16 vCPUs (AMD EPYC)."]}